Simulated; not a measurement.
{"formula": "Sr4SiP4", "space_group": "P4_2/nmc", "property": "lattice thermal conductivity", "of": {"temperature_K": 600}, "method": {"name": "the phonons' Boltzmann equation with three-phonon, four-phonon and isotope scattering, and wave-like tunnelling between branches, on forces from r²SCAN+rVV10", "program": "The DFT code, phono3py 4.13 and FourPhonon 1.3, with our own scripts for the force constants", "known_error": "In our test of r²SCAN near 300 K on 7 crystals with such strongly damped phonons, it was typically a factor of 1.4 from the measured value, and mostly too low."}, "notes": ["The crystal is taken as perfectly ordered, and any mixing of its elements on one kind of site, as in a solid solution, would usually lower the conductivity, and greatly if their masses differ widely.", "The conductivity is a mean over directions, for the perfect lattice as it is at 0 K, whether or not that survives to this temperature.", "The force constants were fitted to the forces in 66 randomly displaced supercells, with Born charges found by perturbation theory with r²SCAN.", "The strongest bonds set the cubic forces' share, which says little of a loosely held atom.", "The carriers' medians are weighted by the heat that each mode carries, and that of the free path needn't be the product of the other two. These medians follow whichever modes still carry the heat, so more scattering can raise them.", "Branches are counted from the lowest at each wavevector.", "The phonons' mesh has 441 wavevectors, and a listed mode's share of the heat is that of all its equivalent wavevectors together. The modes nearest Γ also stand for the longer waves that the mesh misses, so their shares, and those of the lowest frequencies, depend on the mesh.", "Tunnelling between branches is in the conductivity, and is left out of the shares of the heat and of the medians.", "Wavevectors q are in the reciprocal axes of the conventional cell."], "caution": "Some of these results are doubtful; see the notes after them.", "structure": {"origin_choice": 2, "cell": {"a": 8.661, "c": 6.366}, "sites": [["Sr", "8g", 0.25, 0.0197, 0.5703], ["Si", "2a", 0.75, 0.25, 0.75], ["P", "8g", 0.25, 0.529, 0.0529]], "relaxed_in": "r²SCAN+rVV10", "starting_structure": "a calculated one from the Alexandria database"}, "values": {"conductivity_W_per_m_K": 2.1, "conductivity_by_axis_W_per_m_K": {"a": 2.1, "b": 2.1, "c": 2.1}, "isotopically_pure_conductivity_W_per_m_K": 2.1, "conductivity_in_100_nm_grains_W_per_m_K": 1.4, "conductivity_by_axis_within_one_100_nm_grain_W_per_m_K": {"a": 1.4, "b": 1.4, "c": 1.4}, "frequency_below_which_heat_is_carried_in_100_nm_grains_cm-1": {"50%": 50, "90%": 114}, "percent_of_heat_by_the_lowest_three_branches_in_100_nm_grains": 77, "lattice_thermal_diffusivity_mm2_per_s": 1.4, "isochoric_heat_capacity_MJ_per_m3_K": 1.53, "heat_carriers": {"median_free_path_nm": 41, "median_speed_km_per_s": 2.8, "median_lifetime_ps": 13, "percent_of_heat_capacity_that_carries_half_the_heat": 0.44}, "frequency_below_which_heat_is_carried_cm-1": {"50%": 40, "90%": 91}, "percent_of_heat_by_frequency_cm-1": {"0 to 20": 12, "20 to 40": 30, "40 to 60": 33, "60 to 80": 12, "80 to 100": 4, "100 to 120": 4, "over 120": 5}, "percent_of_heat_by_branch": {"1": 35, "2": 22, "3": 28, "4": 2, "5": 1, "6": 1, "7 to 54": 12}, "modes_that_carry_the_most_heat": [{"branch": 3, "at": "q = (1/7, 0, 1/9)", "equivalent_wavevectors": 8, "frequency_cm-1": 40, "speed_km_per_s": 4.9, "lifetime_ps": 24, "percent_of_heat": 7.5}, {"branch": 1, "at": "q = (1/7, 0, 0)", "equivalent_wavevectors": 4, "frequency_cm-1": 16, "speed_km_per_s": 2.9, "lifetime_ps": 96, "percent_of_heat": 5.8}, {"branch": 3, "at": "q = (1/7, 0, 0)", "equivalent_wavevectors": 4, "frequency_cm-1": 28, "speed_km_per_s": 5.1, "lifetime_ps": 26, "percent_of_heat": 5.0}, {"branch": 3, "at": "q = (1/7, 1/7, 1/9)", "equivalent_wavevectors": 8, "frequency_cm-1": 50, "speed_km_per_s": 5.0, "lifetime_ps": 13, "percent_of_heat": 3.6}, {"branch": 1, "at": "q = (1/7, 1/7, 1/9)", "equivalent_wavevectors": 8, "frequency_cm-1": 28, "speed_km_per_s": 2.8, "lifetime_ps": 30, "percent_of_heat": 2.8}, {"branch": 1, "at": "q = (0, 0, 1/9)", "equivalent_wavevectors": 2, "frequency_cm-1": 17, "speed_km_per_s": 2.9, "lifetime_ps": 80, "percent_of_heat": 2.7}, {"branch": 2, "at": "q = (0, 0, 1/9)", "equivalent_wavevectors": 2, "frequency_cm-1": 17, "speed_km_per_s": 2.9, "lifetime_ps": 80, "percent_of_heat": 2.7}, {"branch": 1, "at": "q = (2/7, 1/7, 0)", "equivalent_wavevectors": 8, "frequency_cm-1": 34, "speed_km_per_s": 2.5, "lifetime_ps": 37, "percent_of_heat": 2.5}], "heat_capacity_weighted_anharmonic_linewidth_percent_of_frequency": 4.6, "cubic_forces_at_classical_thermal_displacements_percent_of_harmonic": 27, "four_phonon_percent_of_heat_carrying_phonons_scattering": 8, "tunnelling_percent_of_conductivity": 10}, "ground_state": {"method": "r²SCAN+rVV10", "program": "dft", "energy_above_hull_meV_per_atom": 34, "magnetic_order": "none"}, "notes_on_the_results": {"notes": ["The conductivity would be 8% higher without four-phonon scattering, and unchanged in the relaxation-time approximation.", "Our own correction for the longest sound waves, which phono3py's mesh samples poorly, gives 15% of the conductivity.", "The grains' walls are taken to scatter every phonon. The conductivity in grains includes 0.20 W/(m K) of tunnelling, which was calculated again with the walls' scattering added to the modes' widths. The values by axis within one grain include tunnelling.", "Tunnelling isn't calculated again for the mean values without four-phonon scattering and with one isotope of each element, but is held at 0.20 W/(m K).", "By the fitted force constants, the lowest optical mode at Γ is 67 cm⁻¹, moving the atoms mostly perpendicular to c, with 88% of its kinetic energy on Sr and 12% on P; and the lowest mode of the waves that double the cell, at X, is 53 cm⁻¹, moving the atoms mostly along c, with 73% of its kinetic energy on Sr and 22% on P. A mode can be low because its atoms are heavy, so these shares needn't show which atom is held most loosely.", "At 600 K its phonons are strongly damped. Heat then also shifts their frequencies, which is left out, and can change the value by a third or more.", "A separate calculation of its harmonic spectrum, by frozen waves, found no imaginary mode at its own wavevectors.", "The remaining notes are on the crystal's structure and ground state.", "The crystal lies 34 meV per atom above another structure of this formula, one from the Materials Project in space group P-43n.", "At its size, the gap in r²SCAN+rVV10 is typically 20 to 40% too narrow, by our tests, and can be under half the real one."]}, "run_times": {"this_property": ["Drawing of randomly displaced supercells: 2 s on 4 vCPUs (AMD EPYC).", "r²SCAN+rVV10 single point, 70 runs: from 8 s (54 atoms, 6 k-points) to 47 s (54 atoms, 18 k-points) on 16 vCPUs, summing to 21 min.", "r²SCAN DFPT permittivity and Born charges with their ground state (18 atoms, 54 k-points, further k-points of its own for the field's response): 49 s on 16 vCPUs (AMD EPYC).", "phono3py and FourPhonon, phonon Boltzmann transport with three-phonon scattering and randomly sampled four-phonon processes, after a fit of force constants to given forces (18 atoms, 441 three-phonon q-points): 3.3 min on 16 vCPUs (Intel Xeon).", "Together these used 6.6 vCPU-hours."]}}